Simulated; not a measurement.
{"formula": "BaPd(PO4)2", "space_group": "C2/m", "property": "point defect", "of": {"defect": "Cr on Pd's site"}, "method": {"name": "HSE06 supercell at one k-point, with the atoms held where r²SCAN left them after a search in PBEsol, and corrected for its size", "program": "VASP 6.6.1, with our DFT code for the band gap and the permittivities, and pydefect 0.10.1 for the correction", "known_error": "Twelve levels of V to Ni in five semiconductors, none an oxide or halide, lay 0.2 eV too near the valence band on average and up to 0.75."}, "notes": ["Charges from +2 to −2 were calculated, in a supercell of 96 atoms whose images lie 10.6 Å apart. There, at one mean-value k-point, away from Γ, VASP relaxed 31 defect structures with PBEsol, and then, with r²SCAN, the best at each charge that the defect held. A relaxation stops, often at its first step in the second functional, once it is predicted to gain under 4 meV more in the first or 8 meV in the second, and that gain is counted. One that runs out of steps may have up to 50 meV left. The size correction (after Kumagai and Oba) uses a static permittivity of 7.2 to 12.8 by axis.", "VASP then ran HSE06 on five of the defect's structures and on the perfect cell, with the atoms held. Those are the states that were stable in r²SCAN or might become so, with any other spin that lay lowest in PBEsol but that neither of the two could hold, and the hybrid hasn't tested any other charge. The valence-band top is the perfect cell's highest level, moved by r²SCAN's step from its k-point to the true top, and the gap of 2.6 eV is HSE06's by our DFT code.", "Only the nearest neighbours are listed, so longer bonds may be left out.", "The remaining notes are on the crystal's structure and ground state.", "In our tests on compounds of Rh, Ir, Pd, Pt or Au with oxygen or a halogen, the gap in r²SCAN was typically 30 to 50% narrower than HSE06's, which may itself be too wide."], "caution": "Some of these results are doubtful; see the notes after them.", "structure": {"cell": {"a": 7.972, "b": 5.216, "c": 7.779, "beta": 95.59}, "sites": [["Ba", "2a", 0, 0, 0], ["Pd", "2c", 0, 0, 0.5], ["P", "4i", 0.3747, 0, 0.6963], ["O", "4i", 0.2471, 0, 0.5371], ["O", "4i", 0.3152, 0, 0.8753], ["O", "8j", 0.0098, 0.2577, 0.3118]], "relaxed_in": "r²SCAN", "starting_structure": "a calculated one from the Open Quantum Materials Database"}, "values": {"stable_charges": null, "transition_levels": null}, "ground_state": {"method": "r²SCAN", "program": "our DFT code", "energy_above_hull_meV_per_atom": 2, "magnetic_order": "none"}, "notes_on_the_results": {"notes": ["The defect's levels aren't settled, since at a charge of −2 a run didn't finish or didn't settle. The study goes on without counting those runs of the defect, so none of the numbers below is settled. That leaves no calculated state at a charge of −2, though one there may be stable. It may lie far lower, so any formation energy below may be far too high, and any charge beyond those that were calculated is a guess.", "As the Fermi level rises through the gap, the defect's charge goes from +1 to 0, then −1. (+1/0) lies 0.15 eV above the valence-band top and 2.46 eV below the conduction-band bottom. (0/−1) lies 1.28 eV above the valence-band top and 1.32 eV below the conduction-band bottom.", "Counting from the valence-band top, the study from r²SCAN's energies, in the same gap, has (+1/0) at 0.90 eV; (0/−1) at 1.91 eV.", "At a charge of +1, with one unpaired electron and 69% of the atoms' spin on one Cr, it has 6 O at 1.85 to 1.88 Å, where Pd had 6 O at 1.96 to 1.99 Å. At a charge of 0, with two unpaired electrons and 94% of the atoms' spin on one Cr, it has 6 O at 1.86 to 1.94 Å, where Pd had 6 O at 1.96 to 1.99 Å. At a charge of −1, with three unpaired electrons and 98% of the atoms' spin on one Cr, it has 6 O at 1.93 to 1.98 Å, where Pd had 6 O at 1.96 to 1.99 Å.", "At a charge of 0, −1 and −2 at least one starting structure didn't settle, or rearranged the whole cell, and is left out. Where Cr has a partly filled d or f shell, its levels are less sure, since its structures and spins come from semilocal functionals, and a hybrid too can misplace such a shell."]}, "run_times": {"this_property": ["Our DFT code, r²SCAN single point (12 atoms, 64 k-points): 9 s on 4 vCPUs (Intel Xeon).", "Our DFT code, HSE06 single point with band energies (12 atoms, 108 k-points, bands at 9 k-points): 4.3 min on 16 vCPUs (Intel Xeon).", "Our DFT code, r²SCAN single point with band energies (12 atoms, 108 k-points, bands at 4 k-points): 15 s on 4 vCPUs (Intel Xeon).", "Our DFT code, r²SCAN DFPT Γ-point phonons, permittivity and Born charges with their ground state (12 atoms, 96 k-points, further k-points of its own for the field's response): 31 s on 16 vCPUs (Intel Xeon).", "pydefect, finite-size charge corrections, 25 runs: 2 to 4 s each on 4 vCPUs, summing to 62 s.", "Its runs, timed or not, include those on the perfect crystal, and the semilocal search for the defect's structures."]}}